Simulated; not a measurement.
{"formula": "KMnF3", "space_group": "I4/mcm", "property": "band gap", "method": {"name": "HSE06, without phonons or spin–orbit coupling", "program": "dft", "known_error": "We have no test on such salts of divalent manganese, and in our tests on ten ionic halides without moments, to which it gave 4 to 6 eV, HSE06 was 1.1 to 2.6 eV narrower than the measured band gap."}, "notes": ["Excitations within a partly filled d shell can absorb light far below this gap.", "Coordinates of k are in the reciprocal axes of the conventional cell.", "The remaining notes are on the crystal's structure and ground state.", "r²SCAN+U can choose the wrong magnetic order, or give one to a crystal that really has none."], "structure": {"cell": {"a": 5.89, "c": 8.446}, "sites": [["K", "4b", 0, 0.5, 0.25], ["Mn", "4c", 0, 0, 0], ["F", "4a", 0, 0, 0.25], ["F", "8h", 0.2126, 0.7126, 0]], "relaxed_in": "r²SCAN+U (U = 1.7 eV on Mn)", "starting_structure": "a calculated one from the Materials Project"}, "values": {"band_gap_eV": 5.22, "gap_type": "indirect", "valence_top_at": "zone-boundary point k = (0.5, 0, 0.5)", "conduction_bottom_at": "Γ", "least_direct_gap_eV": 5.32, "least_direct_gap_at": "Γ", "sizes_of_the_largest_moments_within_atomic_spheres_μB": {"Mn": 4.25}}, "measured": ["Measured on KMnF3 (Pnma): ordered moment 4.8 μB (for Mn, give or take 0.2, at 10 K, by neutron diffraction, on a powder)."], "ground_state": {"method": "r²SCAN+U", "program": "dft", "energy_above_hull_meV_per_atom": 0, "band_gap_eV": 4.17, "magnetic_order": "antiferromagnetic"}, "run_times": {"this_property": ["HSE06 single point with band energies (10 atoms, 75 k-points, bands at 4 k-points, spin-polarised): 33 s on 16 vCPUs (AMD EPYC)."]}}